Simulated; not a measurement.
{"formula": "LaCuOS", "space_group": "P4/nmm", "property": "an insulator's quasiparticle gap, with spin–orbit coupling", "method": {"name": "G₀W₀ with spin–orbit coupling, starting from the crystal as relaxed in r²SCAN", "program": "dft", "run_in": "G₀W₀ with spin–orbit coupling", "as_run": ["G₀W₀ from r²SCAN, by the DFT code, on the structure that r²SCAN relaxed in the DFT code, with the screening's full dependence on frequency and without phonons. Each band edge is then moved as spin–orbit coupling moves it in r²SCAN. G₀W₀'s gap includes the effect of the self-energy's off-diagonal terms."], "by_quantity": ["band gap, least direct gap: G₀W₀ from r²SCAN, plus r²SCAN's shift by spin–orbit coupling"], "in_general": "One step of many-body perturbation theory corrects the band edges, usually r²SCAN's. With elements beyond Ni, each then moves as spin–orbit coupling moves it in r²SCAN. Excitons and phonons are left out. On 23 heavy-atom crystals it missed measured gaps by 0.2 eV on average and 0.9 at worst, mostly too wide. Beyond those, CsF's was 0.8 too narrow. Those tests extrapolated the basis, where this calculation takes the DFT code's correction for it, and their errors needn't hold where compact d or f levels form a band edge. None of these tests had the self-energy's off-diagonal terms. The DFT code calculates the quasiparticle levels, and r²SCAN's with and without the coupling. Our own scripts extrapolate the first in k-points, apply the DFT code's correction for the incomplete basis and the effect of its off-diagonal terms, interpolate them onto the crystal's denser bands, and add the coupling's effect.", "caveats": ["No parameter was fitted to measurement, but r²SCAN is G₀W₀'s usual start here because it came nearest to measured gaps in tests, which may have included this crystal."]}, "caution": "Some of these results are doubtful; see the notes after them.", "structure": {"origin_choice": 2, "cell": {"a": 3.98, "c": 8.536}, "sites": [["La", "2c", 0.25, 0.25, 0.3515], ["Cu", "2a", 0.75, 0.25, 0], ["O", "2b", 0.75, 0.25, 0.5], ["S", "2c", 0.25, 0.25, 0.8419]], "relaxed_in": "r²SCAN", "starting_structure": "a measured one from the Crystallography Open Database"}, "values": {"band_gap_by_G₀W₀_plus_r²SCAN's_shift_by_spin–orbit_coupling_in_eV": 3.09, "least_direct_gap_by_G₀W₀_plus_r²SCAN's_shift_by_spin–orbit_coupling_in_eV": 3.09, "excess_of_the_least_direct_gap_over_the_band_gap_by_G₀W₀_plus_r²SCAN's_shift_by_spin–orbit_coupling_in_eV": 0}, "notes_on_the_results": {"notes": ["G₀W₀ from r²SCAN, by the DFT code, on the structure that r²SCAN relaxed in the DFT code, with the screening's full dependence on frequency and without phonons. Each band edge is then moved as spin–orbit coupling moves it in r²SCAN. G₀W₀'s gap includes the effect of the self-energy's off-diagonal terms.", "Band gap in G₀W₀, with spin–orbit coupling: 3.09 eV, direct, at Γ. Without the coupling the band gap is 3.09 eV. The steps and the error that follow are of that gap.", "The off-diagonal terms bring another state to the conduction bottom.", "Convergence: 72 k-points, with the screening and the empty bands cut off at 100 eV, give an unconverged 2.71 eV between the two states that form the edges once the basis is corrected, but before the bands mix. Extrapolating the mesh, from 16 and 72 points, changes that by 0.00 eV. The DFT code's own correction for the incomplete basis, taken from two further runs on that finer mesh, one without it and one with it and with the program's own choice of bands and screening cutoff, changes it by +0.47 eV. The self-energy's off-diagonal terms, which let the bands mix, are from one more run on that mesh, with more bands, and change the gap by −0.08 eV. The numerical error is about ±0.25 eV, mostly from the basis. That error's share from the basis isn't measured for this crystal, but is taken as 40% of the correction, and at least 0.25 eV. That of the mixing is taken as 1% of the gap.", "r²SCAN can mix the empty f levels of La with the d levels, which the off-diagonal terms can undo. Any remark on the bands' order is for the states before they mix. The compact d and f levels of Cu and La converge very slowly with the basis in GW, so where they form a band edge, the gap rests on the DFT code's correction for that basis, and may be off by a few tenths of an eV.", "The self-energy's off-diagonal terms, which G₀W₀ usually leaves out, are included here. They change its band gap by −0.08 eV, and that figure may be off by an amount that isn't measured for this crystal."], "on_the_method": {"caveats": ["r²SCAN can mix the empty f levels of La with the d levels, which the off-diagonal terms can undo. Any remark on the bands' order is for the states before they mix. The compact d and f levels of Cu and La converge very slowly with the basis in GW, so where they form a band edge, the gap rests on the DFT code's correction for that basis, and may be off by a few tenths of an eV.", "The self-energy's off-diagonal terms, which G₀W₀ usually leaves out, are included here. They change its band gap by −0.08 eV, and that figure may be off by an amount that isn't measured for this crystal.", "The numerical error is about ±0.25 eV, mostly from the basis. That error's share from the basis isn't measured for this crystal, but is taken as 40% of the correction, and at least 0.25 eV. That of the mixing is taken as 1% of the gap."], "uncertainty_of_the_calculation": {"band gap": "0.25 eV"}}}, "run_times": {"this_calculation": ["G₀W₀@r²SCAN quasiparticle energies with their ground state, 2 runs (8 atoms, 349 bands, 100 eV screening cutoff): 15 s (16 k-points) and 76 s (72 k-points) on 4 vCPUs (Intel Xeon).", "G₀W₀@r²SCAN quasiparticle energies without the basis correction, with their ground state (8 atoms, 72 k-points, 349 bands, 100 eV screening cutoff): 2.2 min on 4 vCPUs (Intel Xeon).", "G₀W₀@r²SCAN quasiparticle energies with the basis correction, with their ground state (8 atoms, 72 k-points, 256 bands, 100 eV screening cutoff): 2.1 min on 4 vCPUs (Intel Xeon).", "G₀W₀@r²SCAN quasiparticle energies with the basis correction and off-diagonal terms, with their ground state (8 atoms, 72 k-points, 316 bands, 100 eV screening cutoff): 4.9 min on 4 vCPUs (Intel Xeon).", "r²SCAN single point with band energies (8 atoms, 64 k-points, bands at 14 k-points): 10 s on 4 vCPUs (Intel Xeon).", "r²SCAN+SOC single point with band energies (8 atoms, 64 k-points, with a search for the band edges over many further k-points): 6 s on 16 vCPUs (AMD EPYC).", "Together these used 45 vCPU-minutes."]}}